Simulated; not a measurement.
{"formula": "TiCo6Al", "space_group": "P4/mmm", "property": "Bader charges", "method": {"name": "r²SCAN, with Bader's analysis of the density", "program": "our DFT code", "known_error": "In our tests on over 100 crystals, our DFT code's and VASP's mean charges of an element differed by 0.01 e in the median, and by about 0.3 e at most, in perchlorates, where our DFT code's match a calculation with all the electrons."}, "notes": ["Sites are numbered by element in the order of the structure's list, and are given only where an element's atoms differ by 0.05 e or more.", "A Bader charge is not an oxidation state: in a salt it's usually smaller, and in an alloy it also counts how the atoms share the space.", "Our own script averages the atoms' charges, and gives any maximum of the density on a bond between two like atoms of a non-metal or metalloid to those atoms.", "Electrons between the atoms, as in an electride, count as an atom's unless the density has a maximum there.", "The remaining notes are on the crystal's structure and ground state.", "r²SCAN puts the magnetic metals Cr, Fe and Co too low in energy beside many of their compounds, so one that has been made can seem unstable, most of all where that element is among its competing phases.", "r²SCAN can give a metal moments that are too large, or that the real one lacks, and can choose the wrong order."], "structure": {"cell": {"a": 3.603, "c": 7.093}, "sites": [["Ti", "1a", 0, 0, 0], ["Co", "1c", 0.5, 0.5, 0], ["Co", "1d", 0.5, 0.5, 0.5], ["Co", "4i", 0, 0.5, 0.2537], ["Al", "1b", 0, 0, 0.5]], "relaxed_in": "r²SCAN", "starting_structure": "a guess, made by putting other elements into another crystal's structure, and relaxing or resizing it with learned potentials"}, "values": {"mean_charges_e": {"Ti": 1.36, "Co": -0.55, "Al": 1.93}, "charges_of_unlike_sites_e": {"Co1": -0.43, "Co2": -0.6, "Co3": -0.57}, "mean_basin_volumes_Å3": {"Ti": 8.9, "Co": 13.0, "Al": 5.4}}, "ground_state": {"method": "r²SCAN", "program": "our DFT code", "energy_above_hull_meV_per_atom": 142, "magnetic_order": "ferrimagnetic"}, "run_times": {"this_property": ["Our DFT code, r²SCAN single point with Bader charges (8 atoms, 968 k-points, spin-polarised): 79 s on 4 vCPUs (AMD EPYC)."]}}